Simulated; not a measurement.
{"material": "amorphous Sb₃₅Ge₁₇Se₄₈", "nominal_atomic_percent": {"Ge": 17.0, "Sb": 35.0, "Se": 48.0}, "how_its_cells_were_made": "A learned potential (a NEP) cooled 6 melts of about 100 atoms (starting temperature 1200 K) at 0.7 K/ps, under 0.3 GPa, and another, PET-MAD, annealed them. VASP, in r²SCAN+rVV10 without spin, then relaxed each glass's atoms and volume at 0 K. The melts were cooled under a load, which was chosen to bring six trial glasses near their measured densities. So fast a quench leaves more disorder than a real glass has, and the composition may really crystallise or unmix.", "cell": "Number 2 of 6. One cell's values scatter about the glass's.", "atoms_in_the_cell": {"Ge": 17, "Sb": 36, "Se": 49}, "structure": {"method": "A learned potential's quench, last relaxed in r²SCAN+rVV10 by our DFT code.", "cubic_cell_side_angstrom": 14.612, "positions_angstrom": {"Ge": [[13.38, 1.31, 3.24], [9.37, 9.6, 6.39], [8.61, 6.38, 12.54], [12.43, 7.97, 7.15], [7.4, 0.3, 5.85], [7.36, 13.58, 13.65], [0.43, 9.36, 2.21], [0.61, 7.38, 10.07], [3.57, 9.02, 0.04], [1.91, 0.02, 4.8], [1.9, 2.62, 4.43], [3.16, 7.0, 8.1], [4.97, 14.55, 2.78], [13.06, 1.05, 11.72], [12.34, 13.07, 13.43], [10.59, 3.46, 2.3], [11.55, 8.02, 2.59]], "Sb": [[11.46, 8.6, 11.98], [3.54, 12.07, 6.56], [4.9, 14.54, 11.4], [4.75, 13.0, 13.9], [8.3, 13.13, 8.81], [12.95, 0.87, 7.52], [5.24, 10.35, 12.96], [12.99, 5.97, 10.46], [14.03, 13.19, 11.34], [3.54, 5.98, 3.75], [7.26, 3.23, 6.81], [7.02, 8.43, 2.77], [11.96, 11.83, 8.27], [14.31, 13.19, 0.72], [0.54, 6.96, 4.46], [3.6, 0.26, 7.41], [8.43, 13.93, 1.48], [9.63, 11.22, 1.56], [6.59, 5.65, 8.28], [6.3, 0.96, 8.34], [6.36, 3.84, 12.9], [11.76, 4.64, 13.62], [3.21, 2.36, 11.45], [5.82, 10.56, 7.58], [6.91, 6.7, 5.61], [9.43, 5.64, 9.06], [0.89, 9.02, 12.16], [14.53, 3.65, 9.84], [10.52, 11.14, 13.45], [5.96, 4.46, 3.96], [1.7, 11.76, 8.77], [4.41, 8.09, 5.6], [3.16, 10.28, 10.85], [11.9, 3.3, 6.23], [2.9, 1.7, 0.54], [7.82, 5.37, 1.9]], "Se": [[14.06, 1.17, 0.98], [13.45, 4.92, 7.51], [10.07, 7.14, 6.9], [13.77, 6.2, 13.02], [5.47, 1.57, 1.14], [12.61, 4.36, 1.42], [2.69, 13.96, 2.5], [11.0, 1.39, 3.45], [6.38, 12.68, 2.47], [1.99, 10.61, 0.92], [9.67, 5.09, 3.76], [5.13, 0.89, 4.93], [9.73, 10.92, 9.16], [2.92, 4.19, 5.88], [11.83, 10.34, 6.12], [12.57, 7.08, 4.74], [7.63, 9.83, 0.61], [8.8, 4.2, 11.62], [2.16, 14.16, 9.66], [9.05, 8.11, 10.92], [2.28, 5.66, 10.08], [14.09, 14.1, 4.56], [10.87, 14.07, 7.05], [12.15, 2.2, 9.78], [10.16, 6.7, 14.31], [8.52, 12.03, 12.17], [11.17, 0.52, 13.12], [9.59, 3.1, 8.04], [7.6, 12.41, 6.34], [6.19, 11.89, 9.8], [14.1, 3.31, 4.32], [4.6, 8.62, 9.5], [3.41, 3.83, 13.6], [8.8, 3.11, 0.81], [2.29, 3.56, 2.23], [1.13, 9.5, 4.49], [5.31, 3.62, 10.55], [4.66, 7.5, 1.52], [9.57, 9.11, 3.86], [12.83, 10.2, 1.97], [0.45, 7.03, 1.84], [1.22, 13.45, 13.18], [14.38, 2.77, 12.6], [2.51, 7.37, 13.33], [7.3, 0.81, 12.11], [12.83, 9.75, 10.17], [1.12, 8.45, 7.98], [5.53, 10.04, 4.17], [6.36, 6.5, 13.17]]}}, "density": {"method": "The volume that VASP's r²SCAN+rVV10 gave after the learned potential's quench.", "known_error": "It was about 4% under the measured density in 32 chalcogenide glasses and films.", "g_per_cm3": 5.05}, "thermal_conductivity": {"method": "Calculated by the harmonic theory of Allen and Feldman, in r²SCAN+rVV10 without spin, by our plane-wave PAW DFT code. That relaxed the cell's atoms again at its volume, to 0.003 eV/Å, and found its force constants by perturbation theory, at 300 eV and Γ. They were interpolated to 4×4×4 wavevectors, with the long-ranged forces of the Born charges. A mode's diffusivity sums its couplings to the others by the heat flux, and we gave that sum's delta function a Gaussian's standard deviation of 0.35 meV, which is four spacings of the lower half of the modes. The modes have Bose–Einstein statistics, and the structure is frozen at every temperature. Anharmonicity, the long free paths of sound waves, any electrons' heat and a film's interfaces are left out.", "known_error": "It usually reads low, and it failed its check on changes. For about 35 chalcogenide glasses and films at room temperature, it gave a median of about 0.75 of the measured value, and 0.6 to 1.15 for eight in ten. Most bulk selenides read about 0.7, as did Ge₂Sb₂Te₅, the best-measured film, while one laboratory's films and two Te-rich glasses mostly read high. It followed the changes among bulk Ge–Ga–Se glasses, but among like tellurides it did worse than assuming none. Other temperatures are unchecked, and many such glasses soften or crystallise below 600 K.", "cautions": ["Some of these results are doubtful; see the notes after them."], "at_300_k_w_per_m_k": 0.151, "along_x_y_and_z_at_300_k_w_per_m_k": [0.151, 0.147, 0.156], "by_temperature_w_per_m_k": {"100 K": 0.138, "150 K": 0.146, "200 K": 0.149, "250 K": 0.15, "300 K": 0.151, "400 K": 0.152, "500 K": 0.153, "600 K": 0.153}, "notes_on_the_results": {"cautions": ["In this cell, some interpolated modes away from Γ are imaginary, and are left out."]}}, "dielectric_response": {"method": "Perturbation theory in r²SCAN+rVV10 by our DFT code, on one shifted k-point, with the ions' part from the harmonic modes at Γ. One soft mode can dominate that part in a cell.", "known_error": "These weren't checked against measurements, and defect levels in a quenched cell's gap can inflate them. In 99 chalcogenide cells the electronic constant was a median 6% above that of a method in VASP, and the static one 9%. In this cell, the program warned that the k-points may be too few for this response.", "electronic_dielectric_constant": 12.2, "static_dielectric_constant": 88.4, "mean_born_charges_e": {"Ge": 2.24, "Sb": 1.85, "Se": -2.13}}, "run_times": ["r²SCAN+rVV10 relaxation, perturbation theory with a field and Allen–Feldman sums in our DFT code (102 atoms): 1,204 s on 16 vCPUs (AMD EPYC)."]}